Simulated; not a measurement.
{"reaction": "SnEtCl3 → SnCl3 + Et", "what": "Loss of Et from trichloro(ethyl)tin as a radical, in the gas", "ligands": {"Et": "ethyl"}, "about": "Each species is calculated as one uncharged molecule in vacuum, in its lowest form found, whatever its form in a real solid, liquid or vapour. Molecules are chosen to fill series, and some have never been made.", "series": ["Loss of Et from MEtCl3 as a radical, in the gas", "Loss of X from SnCl3X as a radical, in the gas", "Loss of Et from SnEtZ3 as a radical, in the gas"], "method": {"program": "The DFT code, in Gaussian basis sets, with all electrons and scalar relativity (X2C).", "structures": "Shapes, conformers and spins were searched with the learned potential OrbMol-v2. The lowest few of each spin were then relaxed in PBE0-D3(BJ), which also gave the harmonic vibrations. That used x2c-TZVPPall on C and H, and the energies' basis on other atoms.", "energies": "Single points on those structures, each with a search for lower electronic states, in x2c-TZVPPall (quadruple zeta from K on) with added diffuse functions, and with no counterpoise correction. Open shells are unrestricted, and so is a singlet where that lowers it. Each species has the spin that is lowest in ωB97M-V, which is the main method. ωB97M(2) is a double hybrid.", "CCSD(T)": "On restricted Hartree–Fock orbitals, in x2c-TZVPPall, plus MP2's change on going to x2c-QZVPPall with added diffuse functions. Hf to Hg instead have cc-pwCVTZ-PP and cc-pwCVQZ-PP, with core potentials. The valence is correlated, with any shells just under it, and the rest is frozen. It isn't extrapolated to a complete basis.", "thermal_terms": "An ideal gas at 1 bar, of rigid rotors with PBE0-D3(BJ)'s unscaled harmonic vibrations. The entropy of modes under about 100 cm⁻¹ is damped by Grimme's formula. Only one conformer counts, so entropies and free energies of floppy molecules are rough. All the methods share these terms, and the spin–orbit shift.", "charges_and_bond_orders": "Intrinsic charges and spin populations come from the DFT code's own form of intrinsic atomic orbitals, and bond orders are Wiberg–Mayer indices in similar orbitals.", "spin_orbit_coupling": "Its shift is that of self-consistent two-component PBE0, in a triple-zeta basis with spin–orbit core potentials on heavy atoms. A light degenerate radical has its first-order lowering instead, and a free F, Cl or Br atom has its hydride's shift plus that lowering (an atom's from the DFT code's built-in PBE atom)."}, "check_against_measurements": "On 36 measured main-group bond enthalpies (nearly all to H, halogens or alkyls, and none of them to Ga or In), ωB97M-V is off by a mean of 10 kJ/mol (3.1%), and passes the marks that were set beforehand. Its changes between like molecules are 18% off, and 40 of the 40 clear ones have the right sign. The other methods' mean errors are PBE0-D3(BJ) 4.7% on 39, r²SCAN-D4 5.4% on 39, ωB97M(2) 3.3%, CCSD(T) 3.3% on 38. Cases that the two ωB97M functionals were probably fitted to don't count for those.", "check_of_the_search": "Of 139 random reactions that were searched again, with 2.5 times the effort and other random starts, 0 of 263 species and 2 of 32 saddles came out over 4 kJ/mol lower. The largest fall in a barrier was 41 kJ/mol (13%). The reaction enthalpies moved by a mean of 0.1 kJ/mol (0.04%). That leaves out 1 whose repeat hadn't ended.", "products_less_reactants": {"enthalpy_at_298_K_kJ_per_mol": {"ωB97M-V": 271.4, "PBE0-D3(BJ)": 259.6, "r²SCAN-D4": 240.5, "ωB97M(2)": 280.7, "CCSD(T)": 278.6}, "agreement": "The 5 values agree on its sign. They span 40 kJ/mol, or 15% of ωB97M-V's.", "its_parts_kJ_per_mol": {"ωB97M-V electronic energy": 285.1, "spin–orbit shift": 0.0, "PBE0-D3(BJ) zero-point energy": -16.7, "heating to 298 K": 3.0}, "PBE0-D3(BJ)_entropy_at_298_K_J_per_mol_K": 183, "ωB97M-V_Gibbs_energy_at_1_bar_kJ_per_mol": {"298 K": 217, "500 K": 178, "700 K": 140}, "D3(BJ)_dispersion's_part_of_PBE0's_value_kJ_per_mol": 11.7}, "the_broken_bond_in_PBE0-D3(BJ)": {"ligand": "Et", "distances_Å": {"Sn–C": 2.131}, "bond_order": 0.84, "relaxed_force_constant_N_per_m": 208, "ligand's_intrinsic_charge_e": -0.16, "ligand's_Bader_charge_e": -0.2, "electronic_energy_to_part_the_unrelaxed_fragments_kJ_per_mol": 298, "their_relaxation_afterwards_kJ_per_mol": {"the rest": -1, "the ligand": -25}}, "ceilings_on_the_rate": {"method": "A rough ceiling, as no path was searched: the equilibrium constant, times the rate at which the two products would rejoin if every collision of hard spheres 5 Å across did so, and at most kT/h. A barrier to rejoining, a change of spin or the need to line up makes the real rate lower, perhaps by powers of ten. It's the forward rate alone, in the high-pressure limit, so a small molecule at a reactor's pressure can be far slower, and a surface far faster. The rates aren't checked against measurements, and an error of 10 kJ/mol changes one 8-fold at 300 °C. The methods share their entropies, whose error can be tenfold too, and isn't in the spread.", "200 °C": {"log10_of_the_rate_per_s": {"ωB97M-V": -10.4, "PBE0-D3(BJ)": -9.1, "r²SCAN-D4": -7.0, "ωB97M(2)": -11.4, "CCSD(T)": -11.2}, "spread_across_methods_in_powers_of_ten": 4.4, "in_ωB97M-V": {"set_by": "the products' parting", "ΔH_kJ_per_mol": 271, "log10_of_the_prefactor_of_exp(−ΔH/RT)_per_s": 19.5}}, "300 °C": {"log10_of_the_rate_per_s": {"ωB97M-V": -5.1, "PBE0-D3(BJ)": -4.1, "r²SCAN-D4": -2.3, "ωB97M(2)": -6.0, "CCSD(T)": -5.8}, "spread_across_methods_in_powers_of_ten": 3.7, "in_ωB97M-V": {"set_by": "the products' parting", "ΔH_kJ_per_mol": 270, "log10_of_the_prefactor_of_exp(−ΔH/RT)_per_s": 19.5}}, "400 °C": {"log10_of_the_rate_per_s": {"ωB97M-V": -1.5, "PBE0-D3(BJ)": -0.6, "r²SCAN-D4": 0.9, "ωB97M(2)": -2.2, "CCSD(T)": -2.0}, "spread_across_methods_in_powers_of_ten": 3.1, "in_ωB97M-V": {"set_by": "the products' parting", "ΔH_kJ_per_mol": 269, "log10_of_the_prefactor_of_exp(−ΔH/RT)_per_s": 19.4}}}, "species": [{"species": "SnEtCl3", "name": "trichloro(ethyl)tin", "formula": "C2H5Cl3Sn", "spin": "singlet", "starts_relaxed": {"by the learned potential": 16, "by DFT, until clearly higher": 3}, "in_PBE0-D3(BJ)": {"bonds_to_the_centre": [{"ligand": "Et", "count": 1, "distances_Å": {"Sn–C": 2.131}, "bond_order": 0.84, "relaxed_force_constant_N_per_m": 208, "ligand's_intrinsic_charge_e": -0.16}, {"ligand": "Cl", "count": 3, "distances_Å": {"Sn–Cl": 2.316}, "bond_order": 0.82, "relaxed_force_constant_N_per_m": 226, "ligand's_intrinsic_charge_e": -0.37}], "angles_degrees": {"C–Sn–Cl": [111, 114], "Cl–Sn–Cl": [106, 107]}, "centre's_charge_e": {"intrinsic": 1.26, "Bader": 1.9}, "dipole_moment_D": 3.79, "highest_filled_level_eV": -8.72, "orbital_gap_eV": 6.72, "zero_point_energy_kJ_per_mol": 180.8, "entropy_at_298_K_J_per_mol_K": 420, "strongest_harmonic_infrared_bands_[cm⁻¹,km/mol]": [[365, 24], [381, 142], [693, 21], [1217, 25], [3050, 17]], "atoms_Å": "Sn 0.000 0.000 0.000; C 1.600 -2.473 -0.761; C 0.977 -1.254 -1.419; H 2.351 -2.193 -0.021; H 0.851 -3.090 -0.263; H 2.092 -3.095 -1.513; H 0.214 -1.517 -2.152; H 1.715 -0.620 -1.912; Cl -1.688 -1.135 1.107; Cl -0.962 1.887 -0.930; Cl 1.473 0.733 1.631"}}, {"species": "SnCl3", "name": "tin trichloride", "formula": "Cl3Sn", "spin": "doublet", "⟨S²⟩_in_ωB97M-V": 0.755, "starts_relaxed": {"by the learned potential": 16, "by DFT, until clearly higher": 3}, "in_PBE0-D3(BJ)": {"bonds_to_the_centre": [{"ligand": "Cl", "count": 3, "distances_Å": {"Sn–Cl": 2.331}, "bond_order": 0.89, "relaxed_force_constant_N_per_m": 207, "ligand's_intrinsic_charge_e": -0.33}], "angles_degrees": {"Cl–Sn–Cl": [108]}, "centre's_charge_e": {"intrinsic": 1.0, "Bader": 1.58}, "centre's_intrinsic_spin_population": 0.59, "dipole_moment_D": 1.97, "highest_filled_level_eV": -7.72, "orbital_gap_eV": 2.65, "zero_point_energy_kJ_per_mol": 8.3, "entropy_at_298_K_J_per_mol_K": 348, "strongest_harmonic_infrared_bands_[cm⁻¹,km/mol]": [[118, 6], [345, 10], [366, 146]], "atoms_Å": "Sn 0.000 0.000 0.000; Cl -1.473 1.237 1.317; Cl 0.089 1.012 -2.099; Cl 2.119 0.175 0.958"}}, {"species": "Et", "name": "ethyl radical", "formula": "C2H5", "smiles": "[CH2]C", "spin": "doublet", "⟨S²⟩_in_ωB97M-V": 0.753}], "run_times": ["search over shapes, conformers and spins, with the learned potential OrbMol-v2, 3 runs (4 to 11 atoms): 14 to 46 s each on 4 vCPUs (AMD EPYC, Intel Xeon).", "PBE0-D3(BJ) relaxations and vibrations, in the DFT code (11 atoms): 256 s on 8 vCPUs (AMD EPYC).", "single points in four functionals, with PBE0's charges and bond orders, in the DFT code (11 atoms): 89 s on 8 vCPUs (AMD EPYC).", "PBE0-D3(BJ) relaxations and vibrations, in the DFT code, 2 runs (4 to 7 atoms): 20 to 277 s each on 4 vCPUs (AMD EPYC).", "single points in four functionals, with PBE0's charges and bond orders, in the DFT code, 2 runs (4 to 7 atoms): 19 to 46 s each on 4 vCPUs (AMD EPYC).", "PBE0 single points without and with spin–orbit coupling, in the DFT code, 3 runs (4 to 11 atoms): 6 to 43 s each on 4 vCPUs (AMD EPYC).", "CCSD(T) in a triple-zeta basis, and MP2 in a quadruple-zeta one, in the DFT code (11 atoms): 105 s on 16 vCPUs (AMD EPYC).", "CCSD(T) in a triple-zeta basis, and MP2 in a quadruple-zeta one, in the DFT code (4 atoms): 57 s on 8 vCPUs (AMD EPYC).", "CCSD(T) in a triple-zeta basis, and MP2 in a quadruple-zeta one, in the DFT code (7 atoms): 9 s on 4 vCPUs (AMD EPYC).", "PBE0-D3(BJ) single points of the two unrelaxed fragments, in the DFT code (4 atoms): 8 s on 4 vCPUs (AMD EPYC)."]}